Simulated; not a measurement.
{"material": "I4/mcm Zr₂Si(001) on Fm-3m HfN(100)", "family": "joints between two conductors", "design": {"substrate": "HfN", "film": "Zr2Si", "fit": 1}, "method": "One abrupt interface between two stoichiometric slabs in vacuum, at 0 K, with the film strained to the substrate. Indices are on the axes of each space group's standard setting. Each crystal was relaxed beforehand in r²SCAN+rVV10 in VASP. The learned potential PET-MAD ranked its faces and endings, and with D3 chose the arrangement, and but for magnetic metals and some other magnets set the film's thinning and inner displacements and each slab's far face, which DFT holds as they are. r²SCAN+rVV10 in our DFT code (PAW, 480 eV, dipole correction) relaxed up to 6 Å on each side of the interface, and the same atoms of each slab alone, for up to three pairs of endings. The values are those of the pair with the highest work of separation less the cost of its two cuts, which is the potential's less what the bare slabs gain in DFT.", "check_against_measurements": {"summary": "The works were compared with published values for 30 pairs. The 6 pairs of solid elements, whose values rest on estimated surface energies, were 0.27 J/m² off (root mean square), but the 24 of a metal on a carbide, nitride or boride, mostly measured as liquid drops and then raised by 28% (the median by which the solid metals' calculated surface energies exceed their liquids' measured surface tensions), were 1.3 J/m² too high on average, and their differences hardly beat predicting none (1.15 against 1.26 J/m²). The work functions of 41 faces, nearly all of elements, were 0.31 eV off, and 0.11 eV too low on average. Works between other compounds, and the distance, are unchecked. About a fifth of the library was added after this comparison: most of its magnets, ordered alloys and semimetals, every crystal of over 24 atoms, and those with Pr, Nd or a noble gas.", "properties": {"work of separation": {"bar": "missed, with an error in a change of 1.18 J/m², against a bar of 0.45 and 1.44 for predicting no change", "least_change_taken_as_resolved": "1.45 J/m²"}, "contact potential": {"bar": "missed, with an error in a change of 0.41 eV, against a bar of 0.30 and 0.82 for predicting no change", "least_change_taken_as_resolved": "0.45 eV"}}}, "warnings": ["Nothing tests how far the two crystals would react in time, or whether this interface could be grown. Other faces, endings or oxygen contents can give very different values."], "substrate": {"formula": "HfN", "space_group": "Fm-3m", "lattice_lengths_A": [4.514, 4.514, 4.514], "face": "(100)", "cells_in_the_ending": 1, "outer_planes_before_relaxing": "HfN, HfN at 2.3 Å", "on_the_relaxed_bare_face": "each element's outermost atom lies at a depth of 0.0 Å for N and 0.2 Å for Hf", "bare_work_function_eV": 2.15}, "film": {"formula": "Zr2Si", "space_group": "I4/mcm", "lattice_lengths_A": [6.619, 6.619, 5.284], "face": "(001)", "cells_in_the_ending": 1, "outer_planes_before_relaxing": "Zr₄, Si₂ at 1.3 Å, Zr₄ at 2.6 Å", "on_the_relaxed_bare_face": "each element's outermost atom lies at a depth of 0.0 Å for Zr and 1.3 Å for Si", "note": "The lattice lengths are the unstrained crystal's, and the bare levels the strained film's.", "bare_work_function_eV": 4.19}, "fit": "1 cell of Zr₂Si(001) on 4 of HfN(100), with [010] along [011], in 40.8 Å² and 78 atoms; the film is strained by −3.6% and −3.6% in the plane and +3.0% along its normal", "values": {"work_of_separation_J_per_m2": 3.39, "shortest_distance_across_A": 2.33, "contact_potential_eV": 2.04}, "standard_errors": {}, "definitions": {"work_of_separation_J_per_m2": "The energy to part the interface into two relaxed slabs, with the film still strained.", "shortest_distance_across_A": "The shortest distance between an atom of the substrate and one of the film.", "contact_potential_eV": "The film's work function less the substrate's, on the bare faces that join."}, "search": ["the learned potential PET-MAD, with D3's dispersion, relaxed 30 placings of 3 pairs of endings, and has a work of separation of 3.10 J/m² for this one", "HfN ends, before relaxing and in one cell of its face, in HfN, HfN at 2.3 Å", "Zr₂Si ends, before relaxing and in one cell of its face, in Zr₄, Si₂ at 1.3 Å, Zr₄ at 2.6 Å"], "other_endings": ["in the same DFT with Zr₂Si ending in Si₂, Zr₄ at 1.3 Å, Si₂ at 2.6 Å, which ranks 0.68 J/m² behind: contact potential +2.66 eV and work of separation 2.72 J/m², with a bare work function of 4.81 eV for Zr₂Si and Si–N nearest across (its joined cell's furthest atom, of Hf, moved 0.18 Å)", "in the same DFT with Zr₂Si ending in Si, Zr₄ at 1.3 Å, Si₂ at 2.6 Å (the cut goes through a plane of Si₂, and leaves it partly filled, with Si), which ranks 1.24 J/m² behind: contact potential +2.24 eV and work of separation 2.09 J/m², with a bare work function of 4.39 eV for Zr₂Si and Si–N nearest across (its joined cell's furthest atom, of Hf, moved 0.16 Å)"], "bonding": "shortest distance across 2.33 Å (Zr–N, the film's atom first); contacts within 1.17 times their covalent radii and 0.7 Å of both atoms' shortest: Zr–N 9.8 per nm² at 2.33 Å", "structure": {"cell_A": [[6.384, 0.0, 0.0], [0.0, 6.384, 0.0], [0.0, 0.0, 40.32]], "symbols": "Hf N Hf N Hf N Hf N Hf N Hf N Hf N Hf N Hf N Hf N Hf N Hf N Hf N Hf N Hf N Hf N Hf N Hf N Hf N Hf N Hf N Hf N Hf N Hf N Si Si Zr Zr Zr Zr Si Si Zr Zr Zr Zr Si Si Zr Zr Zr Zr Si Si Zr Zr Zr Zr Si Si Zr Zr Zr Zr", "substrate_atoms": 48, "positions_from_the_learned_potential_A": [[1.6, 1.6, 7.4], [0.01, 6.38, 7.2], [0.0, 6.38, 9.56], [1.6, 1.6, 9.54], [1.6, 1.6, 11.81], [0.0, 0.0, 11.81], [6.38, 0.0, 14.05], [1.6, 1.6, 14.07], [1.6, 1.6, 16.32], [0.0, 0.0, 16.34], [6.38, 0.0, 18.61], [1.61, 1.61, 18.54], [1.6, 4.79, 7.4], [0.01, 3.19, 7.2], [0.0, 3.19, 9.56], [1.6, 4.79, 9.54], [1.6, 4.79, 11.81], [0.0, 3.19, 11.81], [6.38, 3.19, 14.06], [1.6, 4.79, 14.07], [1.59, 4.79, 16.32], [0.0, 3.19, 16.35], [0.0, 3.19, 18.61], [1.58, 4.81, 18.54], [4.79, 1.6, 7.4], [3.2, 6.38, 7.2], [3.19, 6.38, 9.56], [4.79, 1.6, 9.54], [4.79, 1.6, 11.81], [3.19, 0.0, 11.81], [3.19, 0.0, 14.06], [4.79, 1.6, 14.07], [4.79, 1.59, 16.32], [3.19, 0.0, 16.35], [3.19, 0.0, 18.61], [4.81, 1.58, 18.54], [4.79, 4.79, 7.4], [3.2, 3.19, 7.2], [3.19, 3.19, 9.56], [4.79, 4.79, 9.54], [4.79, 4.79, 11.81], [3.19, 3.19, 11.81], [3.19, 3.19, 14.06], [4.79, 4.79, 14.07], [4.78, 4.79, 16.32], [3.19, 3.19, 16.34], [3.19, 3.19, 18.61], [4.77, 4.78, 18.54], [6.38, 3.2, 33.12], [3.19, 0.0, 33.12], [5.34, 1.04, 31.96], [1.04, 5.35, 31.96], [2.15, 2.15, 31.96], [4.23, 4.24, 31.96], [3.19, 0.0, 30.6], [6.38, 3.19, 30.6], [2.2, 4.19, 29.26], [4.18, 2.19, 29.26], [5.38, 5.39, 29.26], [1.0, 0.99, 29.26], [6.38, 3.19, 27.92], [3.19, 6.38, 27.86], [5.39, 1.01, 26.53], [0.98, 5.37, 26.52], [2.18, 2.2, 26.53], [4.2, 4.18, 26.53], [3.19, 0.0, 25.22], [6.38, 3.19, 25.17], [2.2, 4.2, 23.87], [4.18, 2.19, 23.87], [5.38, 5.39, 23.87], [1.0, 0.99, 23.87], [6.38, 3.2, 22.49], [3.19, 0.0, 22.47], [4.93, 1.46, 20.88], [1.45, 4.93, 20.88], [1.73, 1.74, 20.88], [4.65, 4.65, 20.87]], "relaxed_positions_A": [[1.6, 1.6, 7.4], [0.01, 6.38, 7.2], [0.0, 6.38, 9.56], [1.6, 1.6, 9.54], [1.6, 1.6, 11.81], [0.0, 0.0, 11.81], [6.38, 0.0, 14.05], [1.59, 1.6, 14.08], [1.6, 1.6, 16.35], [-0.0, 0.0, 16.33], [6.38, 0.0, 18.62], [1.61, 1.61, 18.54], [1.6, 4.79, 7.4], [0.01, 3.19, 7.2], [0.0, 3.19, 9.56], [1.6, 4.79, 9.54], [1.6, 4.79, 11.81], [0.0, 3.19, 11.81], [6.38, 3.19, 14.05], [1.6, 4.79, 14.08], [1.59, 4.79, 16.35], [-0.0, 3.19, 16.35], [-0.0, 3.19, 18.62], [1.58, 4.8, 18.54], [4.79, 1.6, 7.4], [3.2, 6.38, 7.2], [3.19, 6.38, 9.56], [4.79, 1.6, 9.54], [4.79, 1.6, 11.81], [3.19, 0.0, 11.81], [3.19, 0.0, 14.05], [4.79, 1.6, 14.08], [4.79, 1.59, 16.35], [3.19, 0.0, 16.35], [3.19, 0.0, 18.62], [4.8, 1.58, 18.54], [4.79, 4.79, 7.4], [3.2, 3.19, 7.2], [3.19, 3.19, 9.56], [4.79, 4.79, 9.54], [4.79, 4.79, 11.81], [3.19, 3.19, 11.81], [3.19, 3.19, 14.05], [4.79, 4.79, 14.08], [4.78, 4.79, 16.35], [3.19, 3.19, 16.33], [3.19, 3.19, 18.62], [4.77, 4.77, 18.54], [6.38, 3.2, 33.12], [3.19, 0.0, 33.13], [5.34, 1.04, 31.97], [1.04, 5.35, 31.97], [2.15, 2.15, 31.97], [4.23, 4.24, 31.97], [3.19, 0.0, 30.61], [6.38, 3.2, 30.61], [2.2, 4.19, 29.27], [4.18, 2.19, 29.27], [5.38, 5.39, 29.27], [1.0, 0.99, 29.27], [6.38, 3.19, 27.92], [3.19, 6.38, 27.87], [5.39, 1.01, 26.54], [0.99, 5.37, 26.53], [2.18, 2.2, 26.53], [4.2, 4.18, 26.54], [3.19, 0.0, 25.21], [6.38, 3.19, 25.18], [2.21, 4.18, 23.88], [4.17, 2.2, 23.88], [5.39, 5.41, 23.88], [0.99, 0.98, 23.88], [6.38, 3.19, 22.5], [3.19, 0.0, 22.48], [4.9, 1.48, 20.86], [1.48, 4.9, 20.86], [1.71, 1.71, 20.86], [4.67, 4.67, 20.86]], "largest_force_eV_per_A": 0.06}, "run_times": ["structure search with the learned potential PET-MAD and D3 (78 atoms): 112 s on 16 vCPUs (AMD EPYC).", "r²SCAN+rVV10 relaxation of a slab in our DFT code, 6 runs (30 to 78 atoms): 31 to 460 s each on 16 vCPUs (AMD EPYC, Intel Xeon).", "r²SCAN+rVV10 single point of a slab in our DFT code, 6 runs (30 to 78 atoms): 29 to 275 s each on 16 vCPUs (AMD EPYC).", "r²SCAN+rVV10 relaxation of a slab in our DFT code (78 atoms): 1,198 s on 16 vCPUs (AMD EPYC).", "r²SCAN+rVV10 single point of a slab in our DFT code (78 atoms): 983 s on 16 vCPUs (AMD EPYC)."]}